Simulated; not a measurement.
{"formula": "Ca2CuGa2", "space_group": "C2/m", "property": "Bader charges", "method": {"name": "r²SCAN, with Bader's analysis of the density", "program": "our DFT code", "known_error": "In our tests on over 100 crystals, our DFT code's and VASP's mean charges of an element differed by 0.01 e in the median, and by about 0.3 e at most, in perchlorates, where our DFT code's match a calculation with all the electrons."}, "notes": ["Sites are numbered by element in the order of the structure's list, and are given only where an element's atoms differ by 0.05 e or more.", "A Bader charge is not an oxidation state: in a salt it's usually smaller, and in an alloy it also counts how the atoms share the space.", "Our own script averages the atoms' charges, and gives any maximum of the density on a bond between two like atoms of a non-metal or metalloid to those atoms.", "Electrons between the atoms, as in an electride, count as an atom's unless the density has a maximum there."], "structure": {"cell": {"a": 10.404, "b": 4.456, "c": 10.82, "beta": 118.61}, "sites": [["Ca", "4i", 0.012, 0, 0.3331], ["Ca", "4i", 0.1972, 0, 0.1123], ["Cu", "4i", 0.2746, 0, 0.6464], ["Ga", "4i", 0.3507, 0, 0.4388], ["Ga", "4i", 0.4983, 0, 0.1168]], "relaxed_in": "r²SCAN", "starting_structure": "a calculated one from the Alexandria database"}, "values": {"mean_charges_e": {"Ca": 1.34, "Cu": -0.72, "Ga": -0.98}, "charges_of_unlike_sites_e": {"Ga1": -0.62, "Ga2": -1.34}, "mean_basin_volumes_Å3": {"Ca": 15.1, "Cu": 21.3, "Ga": 29.3}}, "ground_state": {"method": "r²SCAN", "program": "our DFT code", "energy_above_hull_meV_per_atom": 20, "magnetic_order": "none"}, "run_times": {"this_property": ["Our DFT code, r²SCAN single point with Bader charges (10 atoms, 450 k-points): 18 s on 16 vCPUs (AMD EPYC)."]}}